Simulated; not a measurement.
{"formula": "La3Mg4Ir4", "space_group": "Immm", "property": "plasma frequency and Fermi velocity", "method": {"name": "r²SCAN", "program": "The DFT code and BoltzTraP2 26.3.1", "known_error": "In our tests on 28 metals, its plasma frequencies missed the measured ones by 13% in the median and were mostly too high, most of all in the magnets Fe and FeSn, at 1.7 and 2.6 times the measured."}, "notes": ["BoltzTraP2 interpolated the bands from 454 irreducible k-points. The sums over the Fermi surface are at 300 K, without spin–orbit coupling. The plasma frequency is Drude's, unscreened. All electrons are taken to have one mean free path λ, which isn't calculated. Correlations that make electrons heavier are left out."], "values": {"plasma_frequency_eV": 3.42, "rms_fermi_velocity_1e5_m_per_s": 5.0, "resistivity_times_mean_free_path_1e-16_ohm_m2": 22.9, "lowest_plasma_frequency_eV": 2.96, "highest_plasma_frequency_eV": 3.72, "resistivity_times_mean_free_path_along_best_axis_1e-16_ohm_m2": 18.9, "resistivity_times_mean_free_path_along_worst_axis_1e-16_ohm_m2": 31.3}, "structure": {"cell": {"a": 4.117, "b": 7.89, "c": 14.529}, "sites": [["La", "2a", 0, 0, 0], ["La", "4j", 0.5, 0, 0.3831], ["Mg", "8l", 0, 0.31, 0.3244], ["Ir", "4h", 0, 0.1923, 0.5], ["Ir", "4i", 0, 0, 0.2311]], "relaxed_in": "r²SCAN", "starting_structure": "a calculated one from the Alexandria database"}, "ground_state": {"method": "r²SCAN", "program": "dft", "energy_above_hull_meV_per_atom": 61, "magnetic_order": "none"}, "notes_on_the_results": {"notes": ["The plasma frequency is 3.72 eV along b, 3.53 along a and 2.96 along c, with a root mean square of 3.42. On their own k-mesh, these sums have 0.38 states per eV and atom at the Fermi level.", "The resistivity times λ is 18.9 × 10⁻¹⁶ Ω m² along b, 21.6 along a and 31.3 along c, with a harmonic mean of 22.9."]}, "run_times": {"this_property": ["r²SCAN single point with band energies, 5 runs (11 atoms, 192 k-points): from 11 s (bands at 77 k-points) to 28 s (bands at 320 k-points) on 16 vCPUs (AMD EPYC), summing to 1.7 min.", "BoltzTraP2, band interpolation and Boltzmann transport, 3 runs (11 atoms): from 5 s (8 bands, 77 irreducible k-points) to 6 s (6 bands, 188 irreducible k-points) on 4 vCPUs (AMD EPYC), summing to 16 s.", "Together these used 28 vCPU-minutes."]}}